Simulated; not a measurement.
{"formula": "Mg4ZrZn5", "space_group": "P4/mmm", "property": "plasma frequency and Fermi velocity", "method": {"name": "r²SCAN", "program": "The DFT code and BoltzTraP2 26.3.1", "known_error": "In our tests on 28 metals, its plasma frequencies missed the measured ones by 13% in the median and were mostly too high, most of all in the magnets Fe and FeSn, at 1.7 and 2.6 times the measured."}, "notes": ["BoltzTraP2 interpolated the bands from 1965 irreducible k-points. The sums over the Fermi surface are at 300 K, without spin–orbit coupling. The plasma frequency is Drude's, unscreened. All electrons are taken to have one mean free path λ, which isn't calculated. Correlations that make electrons heavier are left out."], "values": {"plasma_frequency_eV": 5.32, "rms_fermi_velocity_1e5_m_per_s": 7.79, "resistivity_times_mean_free_path_1e-16_ohm_m2": 14.6, "lowest_plasma_frequency_eV": 4.14, "highest_plasma_frequency_eV": 5.82, "resistivity_times_mean_free_path_along_best_axis_1e-16_ohm_m2": 12.7, "resistivity_times_mean_free_path_along_worst_axis_1e-16_ohm_m2": 21.1}, "structure": {"cell": {"a": 3.223, "c": 16.802}, "sites": [["Mg", "2g", 0, 0, 0.2037], ["Mg", "2g", 0, 0, 0.4014], ["Zr", "1a", 0, 0, 0], ["Zn", "1d", 0.5, 0.5, 0.5], ["Zn", "2h", 0.5, 0.5, 0.1064], ["Zn", "2h", 0.5, 0.5, 0.3022]], "relaxed_in": "r²SCAN", "starting_structure": "a calculated one from the Alexandria database"}, "ground_state": {"method": "r²SCAN", "program": "dft", "energy_above_hull_meV_per_atom": 68, "magnetic_order": "none"}, "notes_on_the_results": {"notes": ["The plasma frequency is 5.82 eV in the ab plane and 4.14 along c, with a root mean square of 5.32. On their own k-mesh, these sums have 0.31 states per eV and atom at the Fermi level.", "The resistivity times λ is 12.7 × 10⁻¹⁶ Ω m² in the ab plane and 21.1 along c, with a harmonic mean of 14.6."]}, "run_times": {"this_property": ["r²SCAN single point with band energies (10 atoms, 288 k-points, bands at 56 k-points): 17 s on 4 vCPUs (AMD EPYC).", "r²SCAN single point with band energies, 8 runs (10 atoms, 288 k-points): from 8 s (bands at 132 k-points) to 33 s (bands at 1,965 k-points) on 16 vCPUs (AMD EPYC), summing to 2.2 min.", "BoltzTraP2, band interpolation and Boltzmann transport, 5 runs (10 atoms, 8 bands): from 11 s (56 irreducible k-points) to 35 s (1,965 irreducible k-points) on 4 vCPUs (AMD EPYC), summing to 95 s.", "Together these used 43 vCPU-minutes."]}}